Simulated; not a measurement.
{"formula": "Pb2InNpCl8", "space_group": "P2/m", "property": "relaxed structure and formation energy", "method": {"name": "r²SCAN+rVV10", "program": "dft", "known_error": "On compounds of Pa to Cm in our tests, with or without rVV10, it missed over 50 measured formation enthalpies by 0.07 to 0.08 eV per atom and 147 volumes by 2.2% on average."}, "notes": ["The values with spin–orbit coupling rest on a further run, with no atom moved and the spins started along c. All the others leave it out. With Pa to Cm we haven't tested the coupling's effect on the formation energy against measurement, and it can differ much between functionals and between programs.", "The hull is built from a list of measured and predicted phases of these elements, in the same method. Most of those were relaxed by a learned potential and then loosely by DFT, which in a few left the potential's cell as it was.", "In our tests the cohesive energies of Th to Cm missed by up to 1 eV per atom.", "Without spin–orbit coupling, which lowers free atoms of Tl, Pb, Bi and Po, the cohesive energy is too high.", "A label such as Cl1 counts that element's sites, in the structure's order.", "The formation energy is relative to fcc Pb, fcc In, α-Np and Cl₂ molecules.", "Our list of phases has no other structure of this formula, so none was compared.", "A partly filled 5f shell has several states in r²SCAN, and a calculation can end in one that is up to 0.1 eV per atom above the lowest, with another gap and another ranking of the magnetic orders.", "The moments on neptunium are the spins alone, without the orbital moment, which opposes the spin and is usually as large or larger. The real moments on neptunium, and their order, may be quite different, or they may vanish.", "Neptunium has no stable isotope, so this crystal is radioactive.", "With spin–orbit coupling a gap in r²SCAN+rVV10 is usually too narrow, so it needn't be nearer the real one than the gap without.", "r²SCAN+rVV10 can choose the wrong magnetic order, or give one to a crystal that really has none."], "caution": "Some of these results are doubtful; see the notes after them.", "structure": {"cell": {"a": 6.75, "b": 8.932, "c": 6.303, "beta": 90.3}, "sites": [["Pb", "2i", 0, 0.2453, 0], ["In", "1g", 0.5, 0, 0.5], ["Np", "1h", 0.5, 0.5, 0.5], ["Cl", "2m", 0.2425, 0, 0.896], ["Cl", "2n", 0.266, 0.5, 0.8607], ["Cl", "4o", 0.2448, 0.2782, 0.3754]], "relaxed_in": "r²SCAN+rVV10", "before_relaxation": {"source": "a calculated one from the Alexandria database", "space_group": "P2/m", "cell": {"a": 6.705, "b": 8.973, "c": 6.853, "beta": 90.62}, "sites": [["Pb", "2i", 0, 0.2466, 0], ["In", "1g", 0.5, 0, 0.5], ["Np", "1h", 0.5, 0.5, 0.5], ["Cl", "2m", 0.2207, 0, 0.8591], ["Cl", "2n", 0.2468, 0.5, 0.8167], ["Cl", "4o", 0.2664, 0.2814, 0.3393]]}}, "values": {"formation_energy_eV_per_atom": -1.644, "energy_above_hull_meV_per_atom": 101, "cohesive_energy_eV_per_atom": 3.67, "band_gap_eV": 1.77, "gap_is_direct": false, "least_direct_gap_eV": 1.8, "density_g_per_cm3": 4.59, "volume_Å3_per_atom": 31.67, "magnetic_order": "ferromagnetic", "kind_of_order_is_decided_in_this_method": false, "net_moment_μB_per_formula_unit": 4.0, "formation_energy_with_spin_orbit_eV_per_atom": -1.575, "band_gap_with_spin_orbit_eV": 1.05, "dimensions_of_bonding": 3, "is_polar": false, "nearest_neighbours_Å": {"Np–Cl": 2.74, "Pb–Cl": 2.81, "In–Cl": 3.05}, "neighbours": {"Pb": "6 Cl (2 at 2.81, 2 at 2.89 and 2 at 3.03 Å) [PbCl₆ octahedron, angles 78 to 103°]", "In": "6 Cl (2 at 3.05 and 4 at 3.12 Å) [InCl₆ octahedron, angles 74 to 106°]", "Np": "6 Cl (4 at 2.74 and 2 at 2.77 Å) [NpCl₆ octahedron, angles 83 to 97°]", "Cl1": "2 Pb at 2.81 Å and 1 In at 3.05 Å", "Cl2": "1 Np at 2.77 Å and 2 Pb at 3.03 Å", "Cl3": "1 Np at 2.74 Å, 1 Pb at 2.89 Å and 1 In at 3.12 Å"}, "lowest_mixture_of_other_formulas": [{"formula": "PbCl2", "space_group": "Pnma", "share_of_atoms": 0.5, "formation_energy_eV_per_atom": -1.464, "structure_is_from": "the Materials Project"}, {"formula": "NpCl3", "space_group": "P6_3/m", "share_of_atoms": 0.333, "formation_energy_eV_per_atom": -2.533, "structure_is_from": "the Materials Project"}, {"formula": "In7Cl9", "space_group": "Pa-3", "share_of_atoms": 0.148, "formation_energy_eV_per_atom": -1.137, "structure_is_from": "the Materials Project"}, {"formula": "In", "share_of_atoms": 0.018}], "energy_above_that_mixture_meV_per_atom": 101}, "notes_on_the_results": {"notes": ["DFT reaches this structure both by itself and after a learned potential has taken the relaxation's first steps. No distortion of lower symmetry was looked for, except any that an order of spins or orbitals brings, so the crystal may be unstable against one.", "Through its 6 Cl, Pb shares edges with 2 Pb, and corners with 4 In and 4 Np. Through its 6 Cl, In shares edges with 2 Np, and corners with 8 Pb. Through its 6 Cl, Np shares edges with 2 In, and corners with 8 Pb.", "The magnetic order is undecided, since the states that were compared may fill their orbitals differently.", "The band gap is indirect, from the zone-boundary point k = (0.5, 0.5, 0) to a point near k = (0.25, 0, −0.03). Both edges of the gap belong to the majority spin. The least direct gap within one spin lies at a point near k = (0.33, 0, 0). r²SCAN puts the filled 5f levels of neptunium too high and the empty ones too low, so the real gap may be much wider than r²SCAN's, as it was by 1.5 to 2 eV in our tests of three dioxides. Here k is in the reciprocal axes of the conventional cell."]}, "run_times": {"relaxation_and_ground_state": ["The learned potential PET-OMat, first guess at the structure, which DFT may not use (12 atoms): 13 s on 4 vCPUs (Intel Xeon).", "r²SCAN+rVV10 single point, 6 runs (12 atoms, spin-polarised): from 49 s (24 k-points, light settings) to 4.3 min (24 k-points) on 4 vCPUs, summing to 13 min.", "r²SCAN+rVV10 single point, 14 runs (spin-polarised): from 16 s (12 atoms, 72 k-points, light settings) to 5.2 min (24 atoms, 54 k-points) on 16 vCPUs, summing to 21 min.", "r²SCAN+rVV10 relaxation, with its SCF unconverged, 2 runs (spin-polarised): 2.1 min (12 atoms, 24 k-points) and 2.1 min (24 atoms, 12 k-points) on 16 vCPUs (Intel Xeon).", "r²SCAN+rVV10 relaxation, 7 runs (spin-polarised): from 2.2 min (24 atoms, 12 k-points, 2 steps) to 14 min (24 atoms, 12 k-points, 20 steps) on 16 vCPUs, summing to 53 min.", "r²SCAN+rVV10 relaxation (24 atoms, 54 k-points, spin-polarised, 5 steps): 3.9 min on 32 vCPUs (AMD EPYC).", "r²SCAN+rVV10 single point with band energies, 4 runs (12 atoms, spin-polarised): from 44 s (96 k-points, bands at 30 k-points) to 2.0 min (96 k-points, bands at 71 k-points) on 16 vCPUs, summing to 5.6 min.", "r²SCAN+rVV10+SOC single point with band energies, 2 runs (12 atoms, 24 k-points): 4.9 min (bands at 19 k-points) and 6.0 min (with a search for the band edges over many further k-points) on 16 vCPUs.", "Together these used 28 vCPU-hours."]}}